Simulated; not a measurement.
{"formula": "Sr2MgSb2", "space_group": "Cmc2_1", "property": "point defect", "of": {"defect": "Al on Mg's site"}, "method": {"name": "r²SCAN+rVV10 supercell at one k-point, searched from several starting structures in PBEsol, corrected for its size, and set against HSE06's band edges", "program": "VASP 6.6.1, with our DFT code for the band edges and the permittivity, and pydefect 0.10.1 for the correction"}, "notes": ["Charges from +1 to −1 were calculated, in a supercell of 50 atoms whose images lie 12.2 Å apart. There, at one mean-value k-point, away from Γ, VASP relaxed eleven defect structures with PBEsol, and then, with r²SCAN+rVV10, the best at each charge that the defect held. A relaxation stops, often at its first step in the second functional, once it is predicted to gain under 4 meV more in the first or 8 meV in the second, and that gain is counted. One that runs out of steps may have up to 50 meV left. The size correction (after Kumagai and Oba) uses a static permittivity of 13.9 to 14.4 by axis.", "Only the nearest neighbours are listed, so longer bonds may be left out.", "The remaining notes are on the crystal's structure and ground state.", "Without spin–orbit coupling, a narrow gap in r²SCAN+rVV10 of a compound of Sb, Te, Hg or Tl can be too wide as well as too narrow.", "With spin–orbit coupling a gap in r²SCAN+rVV10 is usually too narrow, so it needn't be nearer the real one than the gap without."], "structure": {"cell": {"a": 4.766, "b": 17.834, "c": 7.938}, "sites": [["Sr", "4a", 0, 0.0293, 0], ["Sr", "4a", 0, 0.2027, 0.3264], ["Mg", "4a", 0, 0.4051, 0.1545], ["Sb", "4a", 0, 0.1713, 0.7423], ["Sb", "4a", 0, 0.4364, 0.7891]], "relaxed_in": "r²SCAN+rVV10", "starting_structure": "a calculated one, made by putting other elements into a structure from the Materials Project or the Crystallography Open Database and relaxing it with the learned potential PET-OMat"}, "values": {"host_band_gap_eV": 1.36, "stable_charges": [1, 0], "transition_levels": [{"charges": "+1/0", "above_valence_band_eV": 1.34, "below_conduction_band_eV": 0.02, "kind": "shallow donor"}], "formation_energy_with_fermi_level_at_valence_band_top_eV": {"+1": -0.43, "0": 0.91, "-1": 2.68}, "formation_energy_with_fermi_level_in_mid_gap_eV": 0.25, "growth_for_these_energies": {"favours_the_defect": "most", "chemical_potentials_from_elements_at_0_K_eV": {"Al": 0.0, "Mg": -0.59}, "in_equilibrium_with": ["elemental Al", "solid Sr₃AlSb₃ from the Materials Project"]}}, "ground_state": {"method": "r²SCAN+rVV10", "program": "our DFT code", "energy_above_hull_meV_per_atom": 0, "magnetic_order": "none"}, "notes_on_the_results": {"notes": ["Aligned by the mean electrostatic potential, HSE06's valence-band top lies 0.17 eV below r²SCAN+rVV10's, and its conduction-band bottom 0.05 eV above r²SCAN+rVV10's, whose gap is 1.15 eV with the supercell's settings. These values leave out spin–orbit coupling, which narrows the ground state's gap by 0.16 eV. Unless it is said below, a deep level stays put while those edges move, so its depth changes by that edge's shift.", "The level (+1/0) is shallow: no deeper state of its electron was found by a search that began in PBEsol, and a hydrogen-like model with a calculated band mass of 0.31 free-electron masses binds it by roughly 0.021 eV. No negative state was found to be stable in the gap (though the crossing (+1/−1) lies only 0.19 eV inside the conduction band).", "At a charge of +1, it has 4 Sb at 2.73 to 2.88 Å, where Mg had 4 Sb at 2.83 to 3.02 Å.", "At a charge of −1 it or the atoms near it can rearrange, but the best such structure that was found misses being stable by 0.40 eV where it comes nearest: it has 3 Sb at 2.79 to 2.97 Å and 2 Sr at 3.26 to 3.29 Å, where Mg had 4 Sb at 2.83 to 3.02 Å and 1 Sr at 3.48 Å (of which 1 Sb is now 3.52 Å away).", "With the Fermi level less than 0.43 eV above the valence-band top its energy is below zero, so it would form until it had pushed the Fermi level back."], "on_the_method": {"known_error": "Twenty donors' levels were 0.15 eV from measured ones on average, but the seven deeper than 0.1 eV were 0.4 off and the worst 1.4; formation energies were 0.5 eV off for Schottky and Frenkel pairs, nearly all in halides, and a like calculation of neutral oxygen vacancies was 0.8 eV off."}}, "run_times": {"this_property": ["Our DFT code, r²SCAN single point, 2 runs (10 atoms): 13 s (36 k-points) and 25 s (144 k-points) on 4 vCPUs (AMD EPYC).", "Our DFT code, r²SCAN single point with band energies, 3 runs (10 atoms, 36 k-points): from 17 s (bands at 11 k-points) to 43 s (bands at 62 k-points) on 4 vCPUs (AMD EPYC), summing to 80 s.", "Our DFT code, HSE06 single point with band energies (10 atoms, 48 k-points, bands at 2 k-points): 97 s on 16 vCPUs (Intel Xeon).", "Our DFT code, r²SCAN single point with band energies (10 atoms, 72 k-points, bands at 4 k-points): 14 s on 4 vCPUs (Intel Xeon).", "Our DFT code, r²SCAN DFPT Γ-point phonons, permittivity and Born charges with their ground state (10 atoms, 80 k-points, 270-point k-mesh for the density and further k-points of its own for the field's response): 3.3 min on 16 vCPUs (Intel Xeon).", "pydefect, finite-size charge corrections, 10 runs: 2 to 3 s each on 4 vCPUs (Intel Xeon), summing to 29 s.", "Its runs, timed or not, include those on the perfect crystal, and any on an element, but not those behind its hull of competing phases."]}}